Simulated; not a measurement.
{"material": "amorphous SiO₂/largely crystalline HfO₂ with an oxide layer of 50% Ca and 50% Sc", "family": "dipole layers between amorphous silica and largely crystalline hafnia", "design": {"dopant": "Sc", "codopant": "Ca", "share": 50}, "added_cations_1e14_per_cm2": {"Ca": 3.63, "Sc": 3.63}, "method": "Learned potentials made this structure. NEP89 quenched the two films, and PET-MAD relaxed them, and then, with every mass set to 25 u, melted the middle of the stack at 5000 K, held it at 3200 K for 4.5 ps, cooled it to 1400 K in 9 ps and then to 100 K, and relaxed it. r²SCAN at 500 eV (PAW, Γ point, dipole correction) then relaxed it for up to 12 steps, towards 0.12 eV/Å. Atoms tagged 0 stayed where the potentials put them, and those tagged 2 moved as one body. The undoped stacks' and crystalline oxides' values were calculated beforehand in the DFT code, with the same PAW files. A threshold shift is the vacuum step of a blank, which is the same stack with a layer of HfO₂, less this stack's.", "check_against_measurements": "This method missed its check: for six elements, differences between mean shifts were 0.32 V off, where 0.25 was allowed and predicting no change gives 0.44. That supports a large change's direction, and not its size. The other quantities are unchecked. No measured shift was compared for Ca. Measured with Sc alone, in other stacks: −0.05 V for a whole film of its oxide, with fixed charge taken out (Adachi et al., ECS Transactions 11(4), 157, 2007).", "limits": "There is no silicon channel, gate metal or fixed charge, and the layer was put at the interface by hand. The potentials have no explicit long-range electrostatics. PET-MAD's energies favour large dipoles more than r²SCAN's do, so it probably exaggerates differences between layers. The slab's free faces can set its gap. The melt's height is fixed by an assumed volume for each oxide, which the added thickness mostly repeats.", "note": "This is one small glass. Its step scatters from glass to glass by 0.6 to 1.2 V, depending on the layer, so only the mean of many is a prediction. A state's shares are as the DFT code divides it among the atoms, and another division would give other shares.", "zero_of_the_shifts": "The blank only adds HfO₂ to HfO₂, which should shift nothing, yet its vacuum step lies 0.26 ± 0.05 V from that of the stack with no layer, for an unknown cause. So the zero of these shifts is unsure by about that much, and those from the blank were mostly more negative than the measured ones.", "threshold_shift_of_all_cells_V": {"mean": -0.496, "standard_error": 0.076, "cells": 128, "mean_from_the_stack_with_no_layer": -0.231}, "r2SCAN": {"vacuum_step_hafnia_less_silica_eV": 0.147, "slab_gap_eV": 4.012, "highest_filled_state_shares": {"O": 0.92, "Si": 0.0, "Hf": 0.06, "Sc": 0.0, "Ca": 0.01}, "lowest_empty_state_shares": {"O": 0.5, "Si": 0.08, "Hf": 0.23, "Sc": 0.14, "Ca": 0.05}, "threshold_shift_V": -0.601, "largest_force_left_eV_per_angstrom": 0.1, "dopants": {"Ca": {"effective_coordination_number": 4.92, "oxygen_bond_angstrom": 2.351, "share_of_its_oxygens_on_Si": 0.55, "share_of_its_oxygens_on_Hf": 0.5}, "Sc": {"effective_coordination_number": 4.86, "oxygen_bond_angstrom": 2.074, "share_of_its_oxygens_on_Si": 0.53, "share_of_its_oxygens_on_Hf": 0.47}}, "Si_O_Si_bridges": 41, "oxygens_on_one_Si": 14, "O_O_bonds": 0}, "structure_from_the_learned_potentials": {"cell_angstrom": [10.5, 10.5, 29.0], "elements": "O O Si Si Si O O O Si O O Si O O Si O Si O Si Si O O O O O Si O Si O O O O Si O Si Si O O Si O O O O Si O O O O O O Si O O Si O O O O O O Si O Si O Si Si O O O Si Si O O O O O O O Hf O O Hf O Hf O Hf Hf O Hf O Hf Hf O O Hf O O O Hf O O O O O O Hf O O Hf O O Hf O O Hf O Hf O Hf O Hf Hf Hf O Hf O Hf O O O Hf O O O O O O O O O Hf O O Hf O Sc O O O O Ca O O Sc Sc Ca Ca Sc O Ca O O", "tags": "111000111001100110111010000111100000001000100111101011110011111010111000221111211121221112211211222122211221112111112111122122111212121122111112111111111111111111", "positions_angstrom": [[6.031, 0.175, 11.25], [9.71, 1.067, 10.37], [0.556, 6.45, 10.905], [5.177, 0.056, 7.032], [10.236, 8.836, 7.418], [8.065, 0.122, 8.731], [6.306, 3.159, 14.769], [2.563, 9.538, 9.945], [8.086, 6.322, 13.417], [1.141, 4.42, 7.811], [4.697, 5.555, 5.851], [0.092, 1.516, 11.645], [8.57, 7.822, 13.596], [2.021, 5.082, 5.447], [1.091, 3.98, 6.245], [1.134, 7.869, 11.49], [6.283, 9.85, 14.865], [6.965, 6.523, 6.995], [9.15, 10.139, 9.838], [6.078, 4.065, 9.651], [1.0, 6.43, 9.372], [5.476, 10.496, 8.595], [7.779, 6.925, 9.295], [4.266, 1.364, 6.633], [8.49, 2.088, 7.002], [3.159, 6.142, 5.977], [2.283, 10.496, 5.661], [5.521, 0.931, 9.917], [10.29, 3.066, 11.996], [1.61, 1.269, 11.019], [3.642, 7.236, 10.729], [9.384, 10.019, 6.622], [2.674, 8.983, 6.175], [4.204, 9.258, 6.752], [2.622, 1.268, 6.645], [8.585, 3.684, 6.658], [8.774, 4.814, 7.839], [2.877, 6.382, 7.564], [2.491, 0.655, 9.772], [6.706, 0.15, 6.426], [2.934, 7.616, 5.293], [1.292, 8.655, 7.007], [0.377, 1.57, 15.648], [8.154, 0.487, 7.153], [1.854, 2.555, 6.067], [8.712, 9.301, 11.13], [2.909, 4.877, 9.886], [8.883, 3.342, 15.082], [5.196, 4.816, 10.774], [9.471, 7.399, 7.225], [3.827, 5.615, 11.072], [7.084, 4.106, 6.068], [7.188, 6.453, 11.996], [0.093, 4.372, 12.898], [6.096, 2.442, 9.638], [3.03, 9.196, 12.557], [10.009, 3.853, 5.812], [5.543, 4.683, 8.215], [7.33, 4.258, 16.941], [9.488, 6.331, 10.944], [7.953, 6.018, 10.619], [3.665, 5.586, 12.673], [2.669, 8.476, 11.172], [2.164, 1.002, 8.205], [7.446, 4.126, 15.303], [2.068, 5.464, 8.628], [7.569, 4.506, 10.178], [3.929, 1.264, 10.252], [9.565, 3.274, 18.021], [8.352, 6.4, 7.857], [6.032, 5.204, 6.741], [10.206, 9.215, 8.998], [9.336, 3.27, 22.062], [1.83, 10.131, 21.443], [2.052, 1.785, 19.838], [5.496, 1.96, 17.357], [5.777, 8.725, 13.734], [3.748, 4.281, 16.091], [3.273, 8.531, 21.892], [2.834, 8.058, 19.966], [7.51, 4.304, 19.757], [0.997, 7.233, 16.148], [9.915, 8.615, 23.707], [5.819, 3.687, 20.802], [1.861, 1.536, 23.368], [3.042, 1.494, 21.705], [7.478, 2.184, 17.882], [5.014, 5.668, 20.85], [3.627, 1.78, 18.418], [4.09, 3.313, 21.858], [8.648, 1.352, 21.858], [0.583, 10.443, 19.733], [4.648, 6.654, 18.195], [6.772, 4.687, 22.603], [6.025, 10.363, 20.696], [2.473, 10.258, 18.417], [9.727, 6.965, 21.821], [7.174, 7.678, 23.633], [5.898, 6.551, 22.682], [2.744, 8.73, 16.257], [9.841, 10.106, 21.567], [1.466, 3.487, 21.569], [1.942, 8.582, 23.522], [6.779, 2.085, 21.493], [4.592, 1.224, 20.03], [0.588, 6.857, 23.282], [1.684, 6.746, 21.583], [3.042, 1.339, 16.481], [6.167, 7.341, 19.645], [2.307, 5.06, 19.823], [1.854, 4.962, 23.591], [1.407, 0.017, 16.525], [10.132, 5.782, 16.794], [9.271, 5.228, 13.201], [4.622, 2.306, 15.462], [4.475, 3.654, 19.013], [8.681, 5.174, 21.823], [7.341, 0.842, 19.27], [0.637, 3.334, 19.563], [7.502, 8.894, 20.146], [1.014, 6.83, 19.704], [2.985, 5.107, 21.883], [0.473, 3.319, 23.263], [5.26, 9.141, 18.97], [8.344, 8.474, 22.228], [9.857, 1.354, 23.55], [3.578, 8.478, 18.138], [10.069, 5.245, 19.832], [1.742, 3.505, 17.817], [7.341, 10.268, 22.226], [3.442, 5.016, 18.02], [9.877, 5.145, 23.603], [10.463, 0.105, 17.856], [5.358, 8.322, 21.445], [7.408, 6.711, 21.234], [0.066, 8.484, 19.375], [3.903, 6.698, 22.943], [4.269, 10.455, 22.13], [6.482, 9.245, 16.297], [10.022, 1.678, 20.201], [8.628, 5.265, 18.204], [2.068, 6.438, 14.801], [7.646, 6.95, 18.316], [0.649, 10.204, 23.156], [2.007, 6.773, 17.864], [7.177, 9.248, 12.38], [7.281, 5.621, 14.642], [0.901, 4.038, 14.258], [8.154, 1.022, 16.528], [1.057, 5.299, 11.936], [8.064, 9.452, 17.909], [10.279, 0.691, 12.991], [7.625, 10.435, 14.002], [0.218, 3.483, 16.267], [9.06, 1.303, 14.781], [3.798, 7.806, 14.205], [4.024, 0.79, 12.642], [2.889, 4.536, 14.196], [3.549, 2.687, 13.804], [10.389, 8.976, 13.169], [5.117, 0.505, 14.663], [0.317, 9.009, 15.468]]}, "structure_after_r2SCAN": {"cell_angstrom": [10.5, 10.5, 29.0], "elements": "O O Si Si Si O O O Si O O Si O O Si O Si O Si Si O O O O O Si O Si O O O O Si O Si Si O O Si O O O O Si O O O O O O Si O O Si O O O O O O Si O Si O Si Si O O O Si Si O O O O O O O Hf O O Hf O Hf O Hf Hf O Hf O Hf Hf O O Hf O O O Hf O O O O O O Hf O O Hf O O Hf O O Hf O Hf O Hf O Hf Hf Hf O Hf O Hf O O O Hf O O O O O O O O O Hf O O Hf O Sc O O O O Ca O O Sc Sc Ca Ca Sc O Ca O O", "tags": "111000111001100110111010000111100000001000100111101011110011111010111000221111211121221112211211222122211221112111112111122122111212121122111112111111111111111111", "positions_angstrom": [[6.004, 0.187, 11.226], [9.722, 1.088, 10.308], [0.551, 6.441, 10.879], [5.177, 0.056, 7.032], [10.236, 8.836, 7.418], [8.065, 0.122, 8.731], [6.225, 3.16, 14.628], [2.511, 9.569, 9.943], [8.05, 6.36, 13.381], [1.141, 4.42, 7.811], [4.697, 5.555, 5.851], [0.06, 1.565, 11.602], [8.5, 7.867, 13.574], [2.021, 5.082, 5.447], [1.091, 3.98, 6.245], [1.104, 7.865, 11.462], [6.193, 9.862, 14.775], [6.965, 6.523, 6.995], [9.157, 10.151, 9.829], [6.068, 4.076, 9.654], [1.003, 6.441, 9.347], [5.476, 10.496, 8.595], [7.763, 6.934, 9.279], [4.266, 1.364, 6.633], [8.49, 2.088, 7.002], [3.159, 6.142, 5.977], [2.283, 10.496, 5.661], [5.501, 0.947, 9.906], [10.2, 3.113, 11.921], [1.595, 1.339, 11.002], [3.61, 7.265, 10.665], [9.384, 10.019, 6.622], [2.674, 8.983, 6.175], [4.204, 9.258, 6.752], [2.622, 1.268, 6.645], [8.585, 3.684, 6.658], [8.774, 4.814, 7.839], [2.877, 6.382, 7.564], [2.464, 0.684, 9.776], [6.706, 0.15, 6.426], [2.934, 7.616, 5.293], [1.292, 8.655, 7.007], [0.28, 1.582, 15.555], [8.154, 0.487, 7.153], [1.854, 2.555, 6.067], [8.719, 9.32, 11.119], [2.915, 4.879, 9.876], [8.802, 3.359, 14.942], [5.199, 4.86, 10.762], [9.471, 7.399, 7.225], [3.825, 5.656, 11.048], [7.084, 4.106, 6.068], [7.18, 6.487, 11.945], [0.048, 4.39, 12.853], [6.072, 2.455, 9.633], [2.981, 9.204, 12.533], [10.009, 3.853, 5.812], [5.543, 4.683, 8.215], [7.237, 4.254, 16.811], [9.488, 6.3, 10.884], [7.947, 6.018, 10.592], [3.672, 5.665, 12.644], [2.629, 8.484, 11.15], [2.164, 1.002, 8.205], [7.362, 4.12, 15.182], [2.068, 5.464, 8.628], [7.564, 4.505, 10.162], [3.911, 1.28, 10.225], [9.45, 3.274, 17.899], [8.352, 6.4, 7.857], [6.032, 5.204, 6.741], [10.206, 9.215, 8.998], [9.218, 3.276, 21.928], [1.713, 10.136, 21.309], [1.949, 1.811, 19.696], [5.413, 1.998, 17.253], [5.694, 8.751, 13.627], [3.672, 4.302, 15.975], [3.155, 8.537, 21.757], [2.717, 8.062, 19.84], [7.381, 4.276, 19.595], [0.882, 7.248, 16.038], [9.797, 8.62, 23.572], [5.701, 3.686, 20.683], [1.743, 1.542, 23.234], [2.924, 1.5, 21.571], [7.403, 2.195, 17.8], [4.895, 5.675, 20.713], [3.542, 1.799, 18.301], [3.972, 3.318, 21.723], [8.53, 1.357, 21.723], [0.47, 10.451, 19.607], [4.533, 6.673, 18.059], [6.654, 4.693, 22.468], [5.904, 10.365, 20.575], [2.359, 10.266, 18.296], [9.609, 6.97, 21.686], [7.056, 7.683, 23.499], [5.78, 6.557, 22.547], [2.65, 8.739, 16.133], [9.724, 10.112, 21.432], [1.348, 3.492, 21.434], [1.824, 8.588, 23.387], [6.666, 2.096, 21.375], [4.491, 1.256, 19.915], [0.47, 6.863, 23.147], [1.567, 6.752, 21.449], [2.955, 1.366, 16.367], [6.044, 7.343, 19.514], [2.184, 5.075, 19.688], [1.736, 4.967, 23.457], [1.307, 0.037, 16.419], [10.024, 5.797, 16.684], [9.285, 5.321, 13.183], [4.545, 2.338, 15.372], [4.341, 3.68, 18.886], [8.563, 5.18, 21.688], [7.255, 0.843, 19.167], [0.527, 3.346, 19.444], [7.383, 8.892, 20.012], [0.891, 6.833, 19.578], [2.867, 5.113, 21.748], [0.355, 3.325, 23.128], [5.136, 9.163, 18.851], [8.226, 8.48, 22.094], [9.739, 1.36, 23.415], [3.468, 8.495, 18.025], [9.943, 5.25, 19.707], [1.617, 3.554, 17.681], [7.223, 10.273, 22.091], [3.321, 5.039, 17.9], [9.76, 5.151, 23.468], [10.354, 0.128, 17.736], [5.24, 8.328, 21.31], [7.286, 6.713, 21.094], [-0.041, 8.488, 19.228], [3.785, 6.703, 22.809], [4.151, 10.461, 21.995], [6.381, 9.22, 16.189], [9.923, 1.691, 20.074], [8.505, 5.273, 18.082], [1.947, 6.446, 14.697], [7.532, 6.952, 18.192], [0.531, 10.21, 23.021], [1.901, 6.782, 17.736], [7.131, 9.25, 12.325], [7.202, 5.622, 14.542], [0.855, 4.01, 14.189], [8.054, 1.045, 16.425], [1.056, 5.287, 11.9], [7.968, 9.444, 17.792], [10.234, 0.727, 12.925], [7.538, 10.446, 13.926], [0.127, 3.495, 16.181], [8.965, 1.323, 14.697], [3.737, 7.818, 14.192], [3.972, 0.802, 12.597], [2.826, 4.556, 14.102], [3.489, 2.711, 13.697], [10.324, 9.014, 13.096], [5.04, 0.524, 14.592], [0.218, 9.035, 15.363]]}, "run_times": ["melt and quench of 2 cells with the learned potential PET-MAD, 64 runs (162 atoms): 2,606 to 8,072 s each on 4 vCPUs (AMD EPYC, Intel Xeon).", "r²SCAN relaxation, 128 runs (162 atoms): 84 to 991 s each on 16 vCPUs (AMD EPYC, Intel Xeon).", "HSE06 single point, 4 runs (162 atoms): 425 to 813 s each on 16 vCPUs (AMD EPYC, Intel Xeon)."]}